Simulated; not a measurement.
{"formula": "RhSe2", "space_group": "Pa-3", "property": "relaxed structure and ground state", "method": {"name": "PBE+D3", "program": "dft", "in_general": "The crystal is relaxed with density functional theory in a plane-wave PAW code, using PBE+D3, with spin. That is PBE, a GGA functional, with the D3(BJ) correction for dispersion forces. DFT starts from a learned potential's guess (PET-MAD or PET-OMat) where that lies near the starting structure, and from the starting structure too where the guess goes far. A few collinear magnetic orders are tried wherever a moment survives, and the relaxation keeps the starting symmetry unless such an order lowers it. All this is at 0 K, for perfectly ordered crystals, without zero-point energy, spin–orbit coupling or a Hubbard U."}, "values": {"volume_Å3_per_atom": 18.12, "density_g_per_cm3": 7.97, "formation_energy_eV_per_atom": -0.446, "band_gap_eV": 0.0, "magnetic_order": "none"}, "structure": {"cell": {"a": 6.013}, "sites": [["Rh", "4a", 0, 0, 0], ["Se", "8c", 0.3766, 0.3766, 0.3766]], "relaxed_in": "PBE+D3", "starting_structure": "a calculated one from the Materials Project", "before_relaxation": {"space_group": "Pa-3", "cell": {"a": 6.05}, "sites": [["Rh", "4a", 0, 0, 0], ["Se", "8c", 0.3773, 0.3773, 0.3773]]}}, "notes_on_the_results": {"notes": ["Relaxed RhSe₂: space group Pa-3, 12 atoms in the primitive cell, 18.12 Å³ per atom, 7.97 g/cm³", "Neighbours: Rh has 6 Se at 2.50 Å [RhSe₆ octahedron, angles 85 to 95°]. Se has 3 Rh at 2.50 Å and 1 Se at 2.57 Å.", "Formation energy: −0.446 eV per atom, from fcc Rh (space group Fm-3m) and trigonal Se (space group P3_121).", "Magnetism: no moments. No lower state came from starting with parallel or opposed spins.", "Band gap (PBE+D3): none, so it is a metal. The density of states at the Fermi level, averaged over about 0.1 eV, is 0.76 per eV per atom."]}, "run_times": {"this_calculation": ["PBE+D3 single point, 9 runs: from 3 s (12 atoms, 128 k-points, light settings) to 31 s (24 atoms, 64 k-points, spin-polarised, light settings) on 4 vCPUs (AMD EPYC), summing to 2.0 min.", "PBE+D3 single point (24 atoms, 4×4×4 k-mesh, spin-polarised, light settings): 11 s on 16 vCPUs (Intel Xeon).", "PBE+D3 relaxation (12 atoms, 250 k-points, 5 steps): 19 s on 4 vCPUs (AMD EPYC).", "PBE+D3 single point with band energies (12 atoms, 250 k-points, bands at 69 k-points): 17 s on 4 vCPUs (AMD EPYC).", "s-dftd3, D3 dispersion energies at several volumes (12 atoms): 1 s on 4 vCPUs (AMD EPYC).", "Together these used 14 vCPU-minutes."]}}